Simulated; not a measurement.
{"material": "amorphous Si₈₉Sr₁₁ oxide", "family": "silicate glasses and oxynitrides", "design": {"base": "Si", "second": "Sr", "second_percent": 11, "third": null, "third_percent": 0, "fourth": null, "fourth_percent": 0, "nitrogen": 0}, "nominal_atomic_percent": {"O": 65.4, "Si": 30.8, "Sr": 3.81}, "method": "One cell of this glass, which learned potentials quenched from the melt and DFT then relaxed. One cell's values scatter about the glass's. Springs kept the hot anions from pairing. So fast a quench leaves more disorder than a real glass has, and the composition may really crystallise or unmix. VASP then calculated the cells in r²SCAN+rVV10 at one k-point, without spin. A cell counts as relaxed if no force is over 0.15 eV/Å. A learned potential proposes how the ions follow a strain or a field, and directions in which it slides are pinned. That can leave one cell's modulus a fifth too high. The moduli are Voigt's averages, an upper bound. Neighbours are counted within 1.32 times the cation's usual distance to its three nearest anions, and their means are over the cations. The mean bond length averages each kind of bond's median. The formation energy is from the elements' crystals and molecules, whose runs had their own cutoff and k-meshes, with no correction. The electrons' responses are plain r²SCAN's. The spectrum is of independent electrons on a finer mesh, with the empty bands raised by HSE06's shift. Tauc's line is fitted where α is 30,000 to 200,000 per cm, and no gap is given where it ends well below the cells' lowest transitions. The index is at 633 nm, from ε∞ in a finite field, with that spectrum's dispersion.", "check_against_measurements": {"summary": "Against measurements on dense films and bulk glasses of oxides and oxynitrides, this method's mean error, and its root-mean-square error in a change, were: density 1% low and 5% (45 cases); Young's modulus 18% low and 21% (29 cases); index 1% high and 3% (34 cases); dielectric constant κ 3% low and 37% (76 cases); Tauc gap 13% low and 23% (31 cases, and 1 with no value). Over amorphous materials of all sorts, they were 1% high and 2% for 50 bond lengths, and 1% high and 13% for 53 coordination numbers. No formation energy or thermal conductivity was compared.", "properties": {"density": {"bar": "met", "least_change_taken_as_resolved": "12%"}, "Young's modulus": {"bar": "missed, with an error in a change of 21% (23% among films), against a bar of 11% and 64% for predicting no change", "least_change_taken_as_resolved": "26%"}, "refractive index": {"bar": "missed, with an error in a change of 4.1% among films, against a bar of 3.5% and 19% for predicting no change", "least_change_taken_as_resolved": "7%"}, "dielectric constant κ": {"bar": "missed, with an error in a change of 37% (45% among films), against a bar of 15% and 90% for predicting no change", "least_change_taken_as_resolved": "57%"}, "Tauc gap": {"bar": "missed, with an error in a change of 23%, against a bar of 9% and 39% for predicting no change", "least_change_taken_as_resolved": "26%"}, "mean bond length": {"bar": "missed, with an error in a change of 2.7% among films, against a bar of 2% and 22% for predicting no change", "least_change_taken_as_resolved": "4%"}, "mean coordination number": {"bar": "missed, with an error in a change of 13% (15% among films), against a bar of 10% and 69% for predicting no change", "least_change_taken_as_resolved": "17%"}}}, "atoms_in_the_cell": {"O": 66, "Si": 31, "Sr": 4}, "density_g_per_cm3": 2.383, "youngs_modulus_gpa": 54.799, "mean_coordination": 4.2, "mean_bond_length_angstrom": 1.774, "formation_energy_ev_per_atom": -2.996, "bulk_modulus_gpa": 29.151, "shear_modulus_gpa": 23.089, "failures": [], "structure_from_the_learned_potential": {"cubic_cell_side_angstrom": 11.717, "positions_angstrom": {"O": [[6.774, 9.254, 1.486], [0.52, 8.169, 11.148], [0.491, 10.702, 0.14], [11.319, 8.895, 3.788], [9.781, 4.485, 1.942], [10.429, 4.638, 7.646], [9.84, 7.171, 7.082], [2.69, 5.806, 5.516], [3.731, 8.08, 8.818], [8.48, 11.287, 1.412], [8.762, 9.376, 3.226], [5.085, 4.115, 2.214], [6.312, 6.304, 7.164], [9.659, 1.365, 11.461], [7.256, 11.144, 8.387], [6.284, 5.784, 4.437], [4.566, 8.131, 3.602], [11.581, 5.821, 5.639], [6.682, 4.172, 8.628], [10.771, 2.299, 9.074], [8.833, 8.955, 8.74], [1.872, 1.17, 0.434], [8.188, 6.341, 9.027], [2.007, 3.782, 0.47], [1.469, 3.206, 9.601], [6.794, 11.065, 3.453], [6.216, 1.744, 7.558], [1.212, 6.827, 3.618], [5.107, 0.549, 5.124], [11.353, 3.385, 11.419], [0.841, 0.579, 9.811], [0.904, 1.712, 4.864], [6.648, 3.729, 5.96], [0.838, 5.607, 10.548], [9.81, 6.981, 2.737], [10.617, 7.112, 9.504], [4.694, 2.061, 0.33], [4.689, 11.382, 7.649], [8.851, 5.297, 5.613], [5.493, 0.813, 9.862], [7.928, 3.842, 3.737], [7.904, 6.207, 1.048], [6.191, 8.795, 8.744], [8.861, 2.037, 2.145], [0.98, 1.65, 7.425], [0.556, 2.397, 2.322], [7.163, 1.453, 0.119], [10.515, 6.302, 0.304], [10.451, 3.035, 4.04], [1.36, 8.771, 1.817], [5.463, 11.164, 0.361], [5.509, 1.511, 2.744], [1.186, 4.217, 4.087], [10.528, 9.076, 1.291], [5.173, 8.573, 11.164], [5.65, 6.4, 9.756], [7.382, 9.973, 10.729], [3.144, 2.427, 2.409], [9.131, 3.691, 9.963], [4.176, 10.831, 3.184], [2.203, 9.263, 4.203], [8.58, 2.76, 7.498], [3.15, 2.589, 6.121], [2.852, 10.871, 10.614], [4.231, 9.824, 5.608], [2.581, 0.03, 6.178]], "Si": [[1.611, 11.653, 11.162], [1.042, 4.07, 10.933], [1.106, 8.413, 3.383], [0.335, 2.854, 3.864], [5.961, 0.409, 8.389], [8.517, 1.094, 0.907], [3.811, 9.45, 3.994], [6.68, 5.83, 8.607], [10.085, 8.561, 2.781], [5.392, 0.139, 3.56], [7.46, 9.702, 9.13], [1.878, 2.435, 1.407], [5.678, 0.931, 11.454], [1.273, 5.698, 4.797], [6.98, 3.141, 7.422], [11.449, 6.785, 10.828], [10.148, 2.661, 10.7], [7.707, 10.254, 2.401], [9.254, 3.374, 2.974], [9.394, 6.006, 1.462], [0.303, 9.198, 0.665], [7.43, 4.81, 4.955], [6.15, 9.722, 0.051], [9.324, 7.402, 8.599], [10.178, 5.744, 6.41], [5.087, 7.926, 9.619], [4.173, 11.385, 6.097], [0.729, 1.926, 8.953], [1.96, 1.593, 6.1], [9.65, 3.49, 8.413], [4.692, 2.639, 1.861]], "Sr": [[4.634, 7.259, 6.01], [4.225, 3.995, 4.661], [5.879, 6.489, 2.111], [2.572, 10.044, 8.541]]}}, "structure_relaxed_by_dft": {"cubic_cell_side_angstrom": 11.663, "positions_angstrom": {"O": [[6.691, 9.19, 1.487], [0.539, 8.16, 11.102], [0.457, 10.7, 0.162], [11.237, 8.792, 3.786], [9.655, 4.395, 1.79], [10.367, 4.633, 7.631], [9.783, 7.164, 7.034], [2.693, 5.814, 5.52], [3.704, 7.994, 8.719], [8.46, 11.176, 1.425], [8.68, 9.229, 3.219], [5.081, 4.116, 2.237], [6.369, 6.278, 7.14], [9.66, 1.365, 11.46], [7.22, 11.111, 8.346], [6.245, 5.806, 4.427], [4.504, 8.086, 3.581], [11.548, 5.809, 5.621], [6.66, 4.143, 8.603], [10.728, 2.309, 9.054], [8.797, 8.933, 8.718], [1.933, 1.163, 0.4], [8.195, 6.305, 9.036], [2.062, 3.78, 0.462], [1.499, 3.206, 9.535], [6.764, 10.982, 3.465], [6.153, 1.743, 7.512], [1.238, 6.784, 3.574], [5.083, 0.532, 5.131], [11.352, 3.399, 11.361], [0.841, 0.59, 9.757], [0.889, 1.695, 4.808], [6.631, 3.719, 5.921], [0.9, 5.616, 10.487], [9.795, 6.858, 2.693], [10.644, 7.126, 9.407], [4.708, 2.098, 0.339], [4.639, 11.31, 7.65], [8.823, 5.282, 5.573], [5.465, 0.824, 9.831], [7.884, 3.876, 3.687], [7.843, 6.25, 0.99], [6.152, 8.753, 8.695], [8.805, 1.956, 2.207], [0.941, 1.69, 7.362], [0.563, 2.397, 2.271], [7.162, 1.405, 0.128], [10.463, 6.259, 0.238], [10.412, 3.087, 3.985], [1.354, 8.768, 1.82], [5.391, 11.124, 0.387], [5.514, 1.498, 2.744], [1.214, 4.2, 4.063], [10.464, 9.009, 1.289], [5.093, 8.544, 11.097], [5.635, 6.365, 9.725], [7.309, 9.941, 10.692], [3.148, 2.404, 2.419], [9.082, 3.682, 9.955], [4.136, 10.791, 3.175], [2.157, 9.244, 4.214], [8.543, 2.731, 7.477], [3.139, 2.576, 6.083], [2.796, 10.736, 10.521], [4.199, 9.773, 5.596], [2.542, 0.031, 6.168]], "Si": [[1.611, 11.587, 11.092], [1.098, 4.073, 10.869], [1.095, 8.372, 3.373], [0.344, 2.852, 3.813], [5.909, 0.412, 8.355], [8.504, 1.043, 0.932], [3.767, 9.411, 3.989], [6.685, 5.799, 8.597], [10.019, 8.448, 2.762], [5.37, 0.131, 3.568], [7.412, 9.672, 9.094], [1.907, 2.42, 1.383], [5.657, 0.936, 11.418], [1.29, 5.678, 4.777], [6.945, 3.121, 7.384], [11.434, 6.771, 10.755], [10.12, 2.673, 10.695], [7.655, 10.157, 2.404], [9.192, 3.354, 2.928], [9.326, 5.953, 1.379], [0.293, 9.187, 0.669], [7.393, 4.821, 4.925], [6.07, 9.681, 0.058], [9.297, 7.385, 8.566], [10.138, 5.727, 6.381], [5.042, 7.881, 9.562], [4.131, 11.329, 6.104], [0.734, 1.933, 8.899], [1.936, 1.591, 6.056], [9.599, 3.475, 8.4], [4.696, 2.638, 1.88]], "Sr": [[4.665, 7.257, 6.024], [4.206, 4.018, 4.656], [5.808, 6.48, 2.088], [2.372, 9.848, 8.481]]}}, "run_times": ["melt and quench on the learned potential PET-MAD-S 1.6 (with VASP's single points, to correct its pressure), 5 runs (101 atoms): 6,173 to 6,420 s each on 4 vCPUs (AMD EPYC).", "r²SCAN+rVV10 relaxation in VASP, 6 runs (99 to 101 atoms): 616 to 1,092 s each on 16 vCPUs (AMD EPYC, Intel Xeon).", "r²SCAN response to a field in VASP, 4 runs (99 to 101 atoms): 1,072 to 1,719 s each on 16 vCPUs (AMD EPYC, Intel Xeon).", "r²SCAN response to a field in VASP (again, by damped steps, as the Born charges had missed their sum rule), 3 runs (101 atoms): 1,184 to 2,770 s each on 16 vCPUs (AMD EPYC, Intel Xeon).", "r²SCAN+rVV10 force constants in VASP, 4 runs (99 to 101 atoms): 477 to 876 s each on 16 vCPUs (AMD EPYC, Intel Xeon).", "r²SCAN+rVV10 elastic constants in VASP, 6 runs (99 to 101 atoms): 767 to 1,868 s each on 16 vCPUs (AMD EPYC, Intel Xeon).", "HSE06 levels in VASP, 4 runs (99 to 101 atoms): 137 to 236 s each on 16 vCPUs (AMD EPYC, Intel Xeon).", "r²SCAN optical spectrum in VASP, 4 runs (99 to 101 atoms): 393 to 1,407 s each on 16 vCPUs (AMD EPYC, Intel Xeon).", "melt and quench on the learned potential PET-MAD-S 1.6 (99 atoms): 7,819 s on 4 vCPUs (AMD EPYC)."]}